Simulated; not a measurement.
{"formula": "C", "crystal": "diamond", "space_group": "Fd-3m", "property": "how much a point defect lowers the lattice thermal conductivity", "of": {"defect": "H between the atoms", "charge": 0, "unpaired_electrons": 1, "masses_amu": {"H": 1.0}, "1e20_per_cm3_as_percent_of_the_atoms": 0.056}, "series": ["Defects between the atoms in diamond, at a charge of 0, as scatterers of heat", "H between the atoms in diamond, at each charge, as a scatterer of heat", "H between the atoms in different crystals, at a charge of 0, as a scatterer of heat"], "method": {"programs": "VASP 6.6.1 for the forces, phono3py 4.13 for three-phonon scattering and the Boltzmann equation, FourPhonon 1.3 for four-phonon scattering, and our own scripts for the sum over the three lowest branches, isotope scattering (by Tamura's formula), relaxations, force constants and T-matrix", "steps": ["The defect's spin and starting structure were taken from a separate search of ours in VASP, among several structures.", "It was relaxed in r²SCAN in supercells of 64 and 216 sites, and from r²SCAN's structure in HSE06 and in PBEsol in 64, each at that method's own lattice constants, with its spin held. Since one k-point can distort a defect in the small supercell, r²SCAN relaxed it there with 4 symmetric ones, and the force that one alone then leaves was taken out of the other two methods' relaxations. Its distances and stretching constants are given for the large supercell in r²SCAN, and for the small one in the other two. ", "In each of those, force constants were calculated for the guest and its first neighbours, and for any far-moved or spin-bearing atoms and their neighbours, by moves of ±0.02 Å, with symmetry used for equivalent atoms. In r²SCAN's small supercell that was done for the nearest 21 atoms, out to about the second neighbours, and every method takes the outer ones' part from there. HSE06 and PBEsol take the change from the small supercell to the large one from r²SCAN. Further out, to about 7 Å, the change in the force constants comes from the defect's strain and the pure crystal's third-order constants.", "Each phonon's rate of scattering is the T-matrix's, which holds to all orders for one defect in an endless crystal (after Mingo and others, 2010). It's averaged over the defect's orientations, multiplied by the concentration, and added to the phonon's other rates. A rate that is given for a frequency is a weighted mean over the phonons within about 12% of it, each scaled to it as the fourth power (or within about 20% and as the square, for the pure crystal's). So near a sharp resonance it can be far from the rate at that very frequency. Mass and bonds interfere, so their separate parts don't add up to the whole. A resonance here is a frequency at which one scattering channel's phase shift rises through an odd multiple of π/2, where that channel scatters as strongly as it can. It may be sharp or very broad, and is counted only if the shift goes on by at least 0.1π before it falls back. The shifts are found with the crystal's spectrum smoothed over about 0.2% of its highest frequency, so a resonance that needs a sharper feature of that spectrum, such as a flat band's edge, isn't counted. In 200 tests on coarser grids of frequencies and wavevectors, 96% gave the same result within 3%. In the others the lowest resonance moved by up to 60%, or was found on only one grid.", "The pure crystal was relaxed in each method, at 0 K and with no thermal expansion. HSE06's was relaxed in r²SCAN with the hybrid's change in the forces and stress added, as found in a supercell of 64 atoms.", "Its harmonic force constants come from moving each atom by ±0.02 Å, in r²SCAN in a supercell of 216 atoms. HSE06's and PBEsol's are those, plus the method's own difference from r²SCAN in 64 atoms. Each supercell has one k-point, away from Γ, and a cutoff of 420 eV.", "Its third- and fourth-order constants were fitted to the forces in small, randomly shaken supercells, in r²SCAN and in PBEsol. HSE06 has no fit of its own. It takes r²SCAN's, with the third order multiplied by 1.06, the ratio of the two methods' cubic forces in one shaken supercell.", "The conductivity is the lattice's alone, with three-phonon, four-phonon and natural isotope scattering, and is a mean over directions unless one is named. Relaxation times were summed over a mesh of 29,791 wavevectors, except in the three lowest branches, which our own script summed over 6,000 distinct ones that crowd towards Γ. There the three- and four-phonon rates are interpolated, with the three-phonon ones near Γ calculated on meshes two and four times as fine. For longer waves than were calculated, both are taken to fall as the square of the frequency. What the full solution of the Boltzmann equation adds to the relaxation times' result was taken from a mesh of 9,261 wavevectors, and the tunnelling between branches was added."], "known_error": "This method missed our pass mark against measurements at 300 K. For 11 impurities that give few free carriers, r²SCAN's added thermal resistivity is typically off by a factor of 1.6, either way, where the mark was 1.5. The worst three are off by 2.5 to 3, and the conductivity itself typically by 22%. Of 21 pairs of their samples that differ clearly, 15 are in the right order. A twelfth impurity gave no result. No interstitial is in that check. The change in the force constants is cut off beyond the nearest atoms, in every method alike. Against r²SCAN's own forces for a frozen sound wave, on ten dopants, that put the bonds' part of the scattering off by about 10% in the middle of the acoustic band, and by a typical factor of 1.5 (2.7 at worst) at the lowest frequencies tested, either way. Against published calculations of 12 defects, r²SCAN's added resistivity is within 40% for nine. For three shallow dopants it's about two to four times smaller than theirs, which we haven't explained."}, "results": {"r²SCAN": {"mean_conductivity_at_300_K_W_per_m_K": {"pure": 2250, "1e17 per cm³": 2250, "1e18 per cm³": 2210, "1e19 per cm³": 1910, "1e20 per cm³": 1130, "1e21 per cm³": 504}, "defects_per_cm3_that_lower_it_by": {"a tenth": 5.9e+18, "half": 1e+20}, "with_1e20_defects_per_cm3": {"fall_at_300_K_percent": 50, "added_thermal_resistivity_at_300_K_m_K_per_kW": 0.44, "conductivity_at_300_K_with_part_of_the_scattering_W_per_m_K": {"the change of the bonds alone, as if the guest had no mass": 1170}, "other_conductivities_W_per_m_K": {"at 200 K": {"pure": 4770, "with_defects": 2410}, "at 400 K": {"pure": 1540, "with_defects": 832}, "at 600 K": {"pure": 964, "with_defects": 607}, "with boundaries that limit free paths to 20 nm, at 300 K": {"pure": 77.9, "with_defects": 68.8}, "with boundaries that limit free paths to 100 nm, at 300 K": {"pure": 314, "with_defects": 221}, "with boundaries that limit free paths to 1000 nm, at 300 K": {"pure": 1220, "with_defects": 608}}, "below_which_half_of_the_heat_is_carried_by_relaxation_times_at_300_K": {"frequency_THz": {"pure": 14}, "free_path_nm": {"pure": 500}}, "mean_scattering_rates_of_phonons_at_300_K_per_ns": {"4 THz": {"by_the_defects": 0.06, "by_their_bonds_alone": 0.06, "in_the_pure_crystal": 4.3}, "6 THz": {"by_the_defects": 0.33, "by_their_bonds_alone": 0.33, "in_the_pure_crystal": 8.7}, "8 THz": {"by_the_defects": 1.2, "by_their_bonds_alone": 1.2, "in_the_pure_crystal": 13}, "12 THz": {"by_the_defects": 10, "by_their_bonds_alone": 9.9, "in_the_pure_crystal": 19}, "16 THz": {"by_the_defects": 83, "by_their_bonds_alone": 71, "in_the_pure_crystal": 21}, "24 THz": {"by_the_defects": 63, "by_their_bonds_alone": 52, "in_the_pure_crystal": 40}}}, "lowest_resonance": "none up to 28 THz, below which over 90% of the pure crystal's heat is carried", "the_guest's_neighbours": [{"to": "2 C", "distance_Å": 1.13, "stretching_constant_eV_per_Å2": 3.4}, {"to": "6 C", "distance_Å": 2.0, "stretching_constant_eV_per_Å2": 4.1}], "principal_stiffnesses_against_moving_that_atom_alone_eV_per_Å2": {"H": [4.1, 4.1, 25.2]}}, "HSE06": {"mean_conductivity_at_300_K_W_per_m_K": {"pure": 2510, "1e17 per cm³": 2510, "1e18 per cm³": 2460, "1e19 per cm³": 2130, "1e20 per cm³": 1260, "1e21 per cm³": 563}, "defects_per_cm3_that_lower_it_by": {"a tenth": 5.7e+18, "half": 1e+20}, "with_1e20_defects_per_cm3": {"fall_at_300_K_percent": 50, "added_thermal_resistivity_at_300_K_m_K_per_kW": 0.4, "conductivity_at_300_K_with_part_of_the_scattering_W_per_m_K": {"the change of the bonds alone, as if the guest had no mass": 1310}, "other_conductivities_W_per_m_K": {"at 200 K": {"pure": 5440, "with_defects": 2700}, "at 400 K": {"pure": 1700, "with_defects": 907}, "at 600 K": {"pure": 1060, "with_defects": 658}, "with boundaries that limit free paths to 20 nm, at 300 K": {"pure": 79.3, "with_defects": 69.8}, "with boundaries that limit free paths to 100 nm, at 300 K": {"pure": 323, "with_defects": 225}, "with boundaries that limit free paths to 1000 nm, at 300 K": {"pure": 1300, "with_defects": 631}}, "below_which_half_of_the_heat_is_carried_by_relaxation_times_at_300_K": {"frequency_THz": {"pure": 14}, "free_path_nm": {"pure": 580}}, "mean_scattering_rates_of_phonons_at_300_K_per_ns": {"4 THz": {"by_the_defects": 0.062, "by_their_bonds_alone": 0.061, "in_the_pure_crystal": 3.3}, "6 THz": {"by_the_defects": 0.34, "by_their_bonds_alone": 0.34, "in_the_pure_crystal": 6.9}, "8 THz": {"by_the_defects": 1.2, "by_their_bonds_alone": 1.2, "in_the_pure_crystal": 11}, "12 THz": {"by_the_defects": 10, "by_their_bonds_alone": 9.8, "in_the_pure_crystal": 17}, "16 THz": {"by_the_defects": 87, "by_their_bonds_alone": 73, "in_the_pure_crystal": 19}, "24 THz": {"by_the_defects": 68, "by_their_bonds_alone": 54, "in_the_pure_crystal": 38}}}, "lowest_resonance": "none up to 28 THz, below which over 90% of the pure crystal's heat is carried", "the_guest's_neighbours": [{"to": "2 C"}, {"to": "6 C", "distance_Å": 1.99, "stretching_constant_eV_per_Å2": 4.2}], "principal_stiffnesses_against_moving_that_atom_alone_eV_per_Å2": {"H": [3.9, 3.9, 26.3]}}, "PBEsol": {"mean_conductivity_at_300_K_W_per_m_K": {"pure": 2220, "1e17 per cm³": 2220, "1e18 per cm³": 2180, "1e19 per cm³": 1890, "1e20 per cm³": 1120, "1e21 per cm³": 496}, "defects_per_cm3_that_lower_it_by": {"a tenth": 5.9e+18, "half": 1e+20}, "with_1e20_defects_per_cm3": {"fall_at_300_K_percent": 50, "added_thermal_resistivity_at_300_K_m_K_per_kW": 0.44, "conductivity_at_300_K_with_part_of_the_scattering_W_per_m_K": {"the change of the bonds alone, as if the guest had no mass": 1180}, "other_conductivities_W_per_m_K": {"at 200 K": {"pure": 4770, "with_defects": 2390}, "at 400 K": {"pure": 1510, "with_defects": 814}, "at 600 K": {"pure": 934, "with_defects": 589}, "with boundaries that limit free paths to 20 nm, at 300 K": {"pure": 79.5, "with_defects": 69.9}, "with boundaries that limit free paths to 100 nm, at 300 K": {"pure": 319, "with_defects": 221}, "with boundaries that limit free paths to 1000 nm, at 300 K": {"pure": 1210, "with_defects": 597}}, "below_which_half_of_the_heat_is_carried_by_relaxation_times_at_300_K": {"frequency_THz": {"pure": 14}, "free_path_nm": {"pure": 490}}, "mean_scattering_rates_of_phonons_at_300_K_per_ns": {"4 THz": {"by_the_defects": 0.069, "by_their_bonds_alone": 0.069, "in_the_pure_crystal": 4.1}, "6 THz": {"by_the_defects": 0.38, "by_their_bonds_alone": 0.38, "in_the_pure_crystal": 8.2}, "8 THz": {"by_the_defects": 1.4, "by_their_bonds_alone": 1.4, "in_the_pure_crystal": 13}, "12 THz": {"by_the_defects": 12, "by_their_bonds_alone": 12, "in_the_pure_crystal": 19}, "16 THz": {"by_the_defects": 92, "by_their_bonds_alone": 70, "in_the_pure_crystal": 22}, "24 THz": {"by_the_defects": 61, "by_their_bonds_alone": 46, "in_the_pure_crystal": 42}}}, "lowest_resonance": "none up to 28 THz, below which over 90% of the pure crystal's heat is carried", "the_guest's_neighbours": [{"to": "2 C", "distance_Å": 1.13, "stretching_constant_eV_per_Å2": 6.6}, {"to": "6 C", "distance_Å": 1.99, "stretching_constant_eV_per_Å2": 3.9}], "principal_stiffnesses_against_moving_that_atom_alone_eV_per_Å2": {"H": [3.4, 3.4, 28.4]}}}, "structure": {"host": {"cell_in_Å": {"r²SCAN": {"a": 3.561}, "HSE06": {"a": 3.543}, "PBEsol": {"a": 3.555}}, "sites_in_r²SCAN": [["C", "8a", 0.125, 0.125, 0.125]], "origin_choice": 2, "starting_structure": "a measured one from the Crystallography Open Database"}, "the_guest's_place_in_r²SCAN_as_fractions_of_the_cell": [0.5, 0.75, 0.25], "nearby_atoms_in_r²SCAN_in_Å_from_the_guest_with_x_along_a_and_y_in_the_plane_of_a_and_b": [["H", 0.0, 0.0, 0.0], ["C", 0.65, -0.65, -0.65], ["C", -0.65, 0.65, 0.65], ["C", 0.41, 1.39, 1.39], ["C", -1.39, -0.41, 1.39], ["C", 1.39, -1.39, 0.41], ["C", -1.39, 1.39, -0.41], ["C", 1.39, 0.41, -1.39], ["C", -0.41, -1.39, -1.39], ["C", 2.22, 1.32, -0.45], ["C", -1.32, -2.22, -0.45], ["C", 1.32, 0.45, 2.22], ["C", -0.45, -1.32, 2.22], ["C", 0.45, 1.32, -2.22], ["C", -1.32, -0.45, -2.22], ["C", 1.32, 2.22, 0.45], ["C", -2.22, -1.32, 0.45], ["C", 2.22, -0.45, 1.32], ["C", 0.45, -2.22, 1.32], ["C", -0.45, 2.22, -1.32], ["C", -2.22, 0.45, -1.32]]}, "notes": {"on all the methods": ["These values are for this defect alone, spread at random, with no clusters or precipitates. The higher concentrations may be far more than the crystal can dissolve.", "Scattering by the defect's spin, or by its hopping between equivalent distortions, is left out.", "Spin–orbit coupling is left out.", "In r²SCAN, the added resistivity at 1e20 per cm³ changes by 0.58% without the finest mesh of wavevectors, by relaxation times, and by 0.31% if the second neighbours' own force constants come from the strain alone.", "In the small supercell, one k-point leaves a force of up to 0.11 eV/Å in r²SCAN on the structure that was relaxed with several. So the defect feels its periodic images strongly there, and the other methods' differences from r²SCAN are less sure.", "The pure crystal's own force constants and scattering rates were calculated once beforehand, in 65 core-hours, which the runs below leave out."]}, "run_times": ["r²SCAN relaxation in VASP, 2 runs (65 to 217 atoms): 286 to 409 s each on 32 vCPUs (AMD EPYC).", "r²SCAN relaxation in VASP (65 atoms): 44 s on 16 vCPUs (Intel Xeon).", "r²SCAN force constants in VASP (65 atoms): 461 s on 16 vCPUs (Intel Xeon).", "the change in the force constants, and the supercell's stability, 4 runs: 1 to 2 s each on 4 vCPUs (AMD EPYC).", "r²SCAN force constants in VASP, 3 runs (217 atoms): 710 to 1,193 s each on 32 vCPUs (AMD EPYC, Intel Xeon).", "the T-matrix, and the Boltzmann equation in phono3py, 3 runs: 354 to 470 s each on 16 vCPUs (AMD EPYC).", "the scattering's phase shifts, for any resonances, 3 runs: 91 to 125 s each on 16 vCPUs (AMD EPYC, Intel Xeon).", "HSE06 relaxation in VASP (65 atoms): 188 s on 16 vCPUs (AMD EPYC).", "HSE06 single point, with the orbitals' phases, in VASP (65 atoms): 110 s on 16 vCPUs (Intel Xeon).", "HSE06 force constants in VASP (65 atoms): 1,237 s on 16 vCPUs (AMD EPYC).", "PBEsol relaxation in VASP (65 atoms): 54 s on 16 vCPUs (AMD EPYC).", "PBEsol force constants in VASP (65 atoms): 264 s on 16 vCPUs (AMD EPYC)."]}